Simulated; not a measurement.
{"subject": "Segregation of B in place of Si to the coincidence interface of C54 TiSi2(001) with Ta-terminated WC-type TaN(0001)", "series": ["Guests in place of Si at the coincidence interface of C54 TiSi2(001) with Ta-terminated WC-type TaN(0001), in which the guest changes", "B in place of Si at the interfaces of TiSi2 (C54), in which the other material or the faces that meet changes"], "method": "Plane-wave PAW r²SCAN, at a cutoff of 510 eV, with no spin–orbit coupling, zero-point energy or entropy. The periodic cell has 259 sites and one guest for every 1.38 nm² of the interface, 12.6 Å from its images. Its size is fixed, and its second interface, whose atoms are held, is 13.0 Å away across the TiSi2. The learned potential PET-MAD proposed forms at the interface from 112 starts. r²SCAN relaxed 10 of those forms, mostly the likeliest to be lowest. The perfect crystal, in a cell of 96 sites, was searched likewise. Throughout, the perfect crystal included, the guest replaces one Si atom. It may prefer another sort of site, which isn't compared here. A guest beside a vacancy wasn't tried, and a large one may lie lower there. Nor was it tried on the sites of the TaN or inside that, where it may lie lower. Relaxations ran to 0.015 eV/Å, looser than the program's default, on 4 k-points with a Gaussian smearing of 0.25 eV. Each energy is a single point on 19 k-points, at a smearing of 0.15 eV, with a search for lower electronic states, extrapolated to no smearing. In those the program solves a few k-points and interpolates to the rest, which isn't its default, and the search's trials take a coarser mesh. The other cells' meshes are about as dense. The other methods are such single points on r²SCAN's lowest structures, scaled to their own volume of TiSi2: PBEsol (480 eV, lengths × 0.996) and RPBE (480 eV, lengths × 1.0114). Neighbours are an element's atoms up to 1.25 times as far as its nearest. A segregation energy is a form's energy less that of the guest's lowest form in the perfect crystal, so a negative one means that the interface binds it. Whether the guest would dissolve or precipitate isn't tested.", "known_errors": "In our tests on 6 cases at interfaces, twice the area moved the lowest segregation energy by 0.04 eV on average (8% of the mean size, and at most 0.11 eV), and the change in the work of separation by 0.07 eV on average (8% of the mean size, and at most 0.18 eV). Harder searches on other potentials found a form over 0.05 eV lower, in the bulk or at the interface, in none of 20 random cases, and on the faces in 4 of 20. None of those tests had a compound wire or SiO2. ", "lab_check": "Too few measurements could be compared to pass or fail our segregation energies at interfaces. Against the only one, a loosely measured enthalpy at Al's interface with Al₂O₃, r²SCAN bound the guest too weakly, by 57% of the measured size.", "clean_interface": {"method": "r²SCAN", "surface_cells_of_wire_and_partner": [7, 19], "angle_between_their_shortest_lattice_vectors_deg": 4.2, "wire_strain_percent": 0, "partner_principal_strains_percent": [-1.2, -1.8], "wire_thickness_A": 13.0, "partner_thickness_A": 11.1, "wire_atoms_in_a_full_layer": 21, "wire_atoms_added_at_the_interface": 0, "wires_outer_layers": [{"atoms": 21, "spacing_from_the_partners_first_layer_A": 2.35}], "pairs_across_the_interface": {"Si-N": {"shortest_A": 3.7}, "Si-Ta": {"shortest_A": 2.55, "within_3.37_A": {"pairs_per_nm2": 26.2, "mean_A": 2.8}}, "Ti-N": {"shortest_A": 3.95}, "Ti-Ta": {"shortest_A": 2.62, "within_3.96_A": {"pairs_per_nm2": 21.8, "mean_A": 3.23}}}, "work_of_separation_J_m2": 4.22, "work_of_parting_one_layer_within_the_wire_J_m2": 2.88, "found_by": "learned potentials' searches over translations and the number of the wire's formula units, with the lowest forms relaxed in r²SCAN. The orientation and termination were chosen, and the interface was kept sharp."}, "doubts": ["Some of these results are doubtful; see the notes after them."], "in_the_perfect_crystal": [{"form": "in place of Si", "r²SCAN": {"site_without_the_guest": {"neighbours": "5 Si at a mean 2.66 Å and 5 Ti at a mean 2.67 Å", "Voronoi_volume_A3": 13.9}, "guest_to_neighbours_A": {"Si": [2.34, 2.34, 2.54, 2.75, 2.75], "Ti": [2.48, 2.48, 2.72, 2.72, 2.75]}, "guest_Voronoi_volume_A3": 12.8, "largest_move_of_the_host_A": 0.17, "guest_Bader_charge_e": -0.91}}], "at_the_interface": [{"form": "in place of Si, 1.5 Å from the plane", "such_places_per_nm2": 0.73, "r²SCAN": {"site_without_the_guest": {"neighbours": "3 Si at a mean 2.56 Å, 4 Ti at a mean 2.63 Å and 1 Ta at a mean 2.55 Å", "Voronoi_volume_A3": 14.1}, "guest_to_neighbours_A": {"Si": [2.14, 2.15, 2.17], "Ti": [2.32, 2.6, 2.68, 2.74], "Ta": [2.46]}, "guest_Voronoi_volume_A3": 11.6, "largest_move_of_the_host_A": 0.63, "guest_Bader_charge_e": -1.5, "segregation_energy_eV": -1.32}}, {"form": "in place of Si, 0.6 Å from the plane", "such_places_per_nm2": 0.73, "r²SCAN": {"site_without_the_guest": {"neighbours": "3 Ta at a mean 2.84 Å, 5 Si at a mean 2.76 Å and 4 Ti at a mean 2.78 Å", "Voronoi_volume_A3": 14.9}, "guest_off_that_site_A": 0.99, "guest_to_neighbours_A": {"Si": [2.03, 2.21], "Ti": [2.31, 2.51, 2.71], "Ta": [2.34, 2.44, 2.54]}, "guest_Voronoi_volume_A3": 11.7, "largest_move_of_the_host_A": 1.41, "guest_Bader_charge_e": -1.55, "segregation_energy_eV": -1.24}}, {"form": "in place of Si, 1.5 Å from the plane", "such_places_per_nm2": 0.73, "r²SCAN": {"site_without_the_guest": {"neighbours": "3 Si at a mean 2.59 Å, 4 Ti at a mean 2.60 Å and 1 Ta at a mean 2.55 Å", "Voronoi_volume_A3": 14.1}, "guest_to_neighbours_A": {"Si": [2.11, 2.12], "Ti": [2.38, 2.39, 2.43, 2.52], "Ta": [2.47]}, "guest_Voronoi_volume_A3": 11.7, "largest_move_of_the_host_A": 0.48, "guest_Bader_charge_e": -1.63, "segregation_energy_eV": -1.23}}, {"form": "in place of Si, 0.5 Å from the plane", "such_places_per_nm2": 0.73, "r²SCAN": {"site_without_the_guest": {"neighbours": "4 Si at a mean 2.73 Å, 4 Ti at a mean 2.76 Å and 3 Ta at a mean 2.81 Å", "Voronoi_volume_A3": 15.2}, "guest_off_that_site_A": 1.16, "guest_to_neighbours_A": {"Si": [2.03, 2.38, 2.45], "Ta": [2.32, 2.33, 2.48], "Ti": [2.42, 2.43]}, "guest_Voronoi_volume_A3": 11.3, "largest_move_of_the_host_A": 1.13, "guest_Bader_charge_e": -1.49, "segregation_energy_eV": -0.92}}, {"form": "in place of Si, 1.8 Å from the plane", "such_places_per_nm2": 0.73, "r²SCAN": {"site_without_the_guest": {"neighbours": "5 Si at a mean 2.75 Å, 4 Ti at a mean 2.79 Å and 2 Ta at a mean 2.79 Å", "Voronoi_volume_A3": 15.0}, "guest_off_that_site_A": 1.17, "guest_to_neighbours_A": {"Si": [2.1, 2.13, 2.25, 2.29], "Ti": [2.33, 2.49, 2.59], "Ta": [2.79]}, "guest_Voronoi_volume_A3": 11.8, "largest_move_of_the_host_A": 0.77, "guest_Bader_charge_e": -1.46, "segregation_energy_eV": -0.87}}, {"form": "in place of Si, 0.5 Å from the plane", "such_places_per_nm2": 0.73, "r²SCAN": {"site_without_the_guest": {"neighbours": "4 Si at a mean 2.74 Å, 4 Ti at a mean 2.75 Å and 3 Ta at a mean 2.80 Å", "Voronoi_volume_A3": 15.1}, "guest_off_that_site_A": 1.14, "guest_to_neighbours_A": {"Si": [2.06, 2.37], "Ta": [2.33, 2.36, 2.49], "Ti": [2.35, 2.42]}, "guest_Voronoi_volume_A3": 11.7, "largest_move_of_the_host_A": 1.05, "guest_Bader_charge_e": -1.48, "segregation_energy_eV": -0.67}}, {"form": "in place of Si, 3.4 Å from the plane (the tightest site)", "such_places_per_nm2": 0.73, "r²SCAN": {"site_without_the_guest": {"neighbours": "5 Si at a mean 2.59 Å and 5 Ti at a mean 2.68 Å", "Voronoi_volume_A3": 13.6}, "guest_to_neighbours_A": {"Si": [2.14, 2.22, 2.33], "Ti": [2.4, 2.54, 2.59, 2.63]}, "guest_Voronoi_volume_A3": 12.0, "largest_move_of_the_host_A": 0.37, "guest_Bader_charge_e": -1.1, "segregation_energy_eV": -0.47}}, {"form": "off its site, 0.4 Å from the plane, with one Si site (the roomiest) left empty 1.6 Å away", "such_places_per_nm2": 0.73, "r²SCAN": {"site_without_the_guest": {"neighbours": "3 Si at a mean 2.73 Å, 4 Ti at a mean 2.75 Å and 3 Ta at a mean 2.81 Å", "Voronoi_volume_A3": 15.4}, "guest_off_that_site_A": 1.57, "guest_to_neighbours_A": {"Si": [1.97], "Ti": [2.21], "Ta": [2.23, 2.24, 2.5]}, "guest_Voronoi_volume_A3": 13.5, "largest_move_of_the_host_A": 0.42, "guest_Bader_charge_e": -1.75, "segregation_energy_eV": -0.42}}], "lowest_form": {"segregation_energy_eV": {"r²SCAN": -1.32, "PBEsol": -1.12, "RPBE": -1.21}, "agreement": "The methods agree on the sign. In r²SCAN, PBEsol and RPBE the interface binds the guest. They span 0.20 eV, or 15% of the largest."}, "cohesion": {"method": "The cell is parted between its two materials by 13 Å of vacuum, with a dipole correction, and relaxed. The change in the work of separation is the guest's energy on the faces less that in its lowest form at the interface (Rice and Wang's measure), so a positive one strengthens it and a negative one embrittles it. This is ideal brittle parting, with no plasticity, and it matters only as far as the guest gathers there. r²SCAN relaxed 9 of the potential's forms on the faces. The two materials stay joined at the cell's second interface.", "lab_check": "This sort missed its lab check, of the sign of a guest's effect on adhesion. With the guest in the lowest form that counted on either face, r²SCAN (in some cases r²SCAN+rVV10) had the right sign in 12 of 13 cases where it lowers a measured adhesion, and in 6 of 11 where it raises one (3 of 11 before we found values on oxides' faces unsound, and stopped counting them). With the guest kept on the wire's face those were 9 of 13 and 9 of 11. Most of the measurements are loose, and a bare face can be far more reactive than a real one.", "doubts": ["Some of these results are doubtful; see the notes after them."], "with_the_guest_on_the_face_of_the_wire": {"form": "0.9 Å beneath the outermost plane of the face of TiSi2, though open to the vacuum, with one Si site left empty 1.6 Å away", "r²SCAN": {"site_without_the_guest": {"neighbours": "3 Si at a mean 2.56 Å and 4 Ti at a mean 2.71 Å"}, "guest_off_that_site_A": 1.65, "guest_to_neighbours_A": {"Si": [1.99, 2.03, 2.03], "Ti": [2.4, 2.42, 2.52, 2.75]}, "largest_move_of_the_host_A": 0.55, "guest_Bader_charge_e": -2.15, "change_in_work_function_eV": 0.08, "segregation_energy_eV": -2.02}, "change_in_work_of_separation_eV_per_guest": {"r²SCAN": -0.71, "PBEsol": -0.47, "RPBE": -0.6}}, "with_the_guest_on_the_face_of_the_other_material": {"form": "1.4 Å beyond the outermost plane of the face of TaN, with one Si site left empty on the other face", "r²SCAN": {"site_without_the_guest": {"neighbours": "3 Si at a mean 2.64 Å and 4 Ti at a mean 2.68 Å"}, "guest_to_neighbours_A": {"Ta": [2.18, 2.18, 2.18]}, "largest_move_of_the_host_A": 0.29, "guest_Bader_charge_e": -1.24, "change_in_work_function_eV": -0.04}}, "notes_on_the_results": {"doubts": ["In r²SCAN, on the faces, the cell without the guest is magnetic, which may be an artefact.", "The clean TiSi2 parts more easily within itself, so this isn't where the joint would break, and its own atoms may also gain by staying on the other face."]}}, "structure": {"about": "The lowest form at the interface, relaxed in r²SCAN, in Å, from the guest outwards. The interface is normal to z.", "cell": [[11.873, 4.132, 0.0], [2.315, 12.397, 0.0], [0.434, 0.321, 24.169]], "atoms": "B 0.00 0.00 0.00; Si -1.80 0.97 0.62; Si 0.87 -0.86 -1.76; Si 1.92 0.90 0.48; Ti -1.35 0.51 -1.82; Ta 0.07 -0.14 2.45; Ti -0.02 2.59 0.25; Ti 2.13 -1.59 0.29; Ti -2.30 -1.47 0.25; Si 1.10 1.88 -1.85; Si -0.17 -3.21 0.55; Si -1.35 -2.27 -1.93; Ti 3.36 0.49 -1.76; Ta -1.19 2.46 2.72; Ta 1.73 2.27 2.69; Ta -2.85 0.01 2.72; Si -1.47 3.23 -1.72; Ta 2.96 -0.38 2.74; Ta -1.56 -2.61 2.70; Ti 0.98 0.49 -3.94; Ta 1.37 -2.77 2.74; Ti 0.95 -3.64 -1.77; Si -3.74 -0.93 -1.78; Si -1.42 -0.89 -3.97; N -1.29 0.77 4.12; Si 3.31 -2.23 -1.89; Si 2.29 3.78 0.45; N 1.57 0.57 4.13; Si 4.46 0.09 0.56; Si -4.48 -0.11 0.47; N -0.03 -1.82 4.13; Si -3.74 1.86 -1.77; Si -1.38 1.91 -3.95; Si 1.01 -2.26 -3.95; Si -2.78 3.73 0.50; Si 2.13 -4.18 0.50; Si -2.58 -4.14 0.34; Si 3.37 3.22 -1.74; Ti 0.94 4.63 -1.70; Si 0.90 3.26 -3.90; Si 3.32 -0.87 -3.95; N 0.33 3.16 4.18; N -2.90 -1.62 4.17; Si 4.42 -3.02 0.05; N 2.87 -2.05 4.16; Ti -3.79 0.49 -3.94; Si -0.63 5.43 0.52; Si 3.39 1.90 -3.90; Ta -4.02 2.69 2.71; Si -1.48 -5.04 -1.79; Ta 0.53 4.82 2.72; Ti -3.77 -3.65 -1.86; Ta 0.09 -0.16 5.56; Ti -1.40 -3.68 -3.97; Ti 4.83 2.84 0.33; Ta -4.42 -2.29 2.66; Ta 4.58 1.96 2.80; Ta 4.24 -2.99 2.59; Ta -0.23 -5.13 2.80; Si -3.75 -2.25 -3.97; Si -5.00 -3.18 0.35; N -2.55 3.41 4.19; N -4.19 1.00 4.17; N 3.21 2.96 4.20; N 4.48 0.32 4.21; Si -0.25 1.17 -6.05; N -1.64 -4.23 4.20; Ti -1.45 4.61 -3.90; Ta -1.17 2.44 5.61; N 1.28 -4.44 4.21; Ta -2.79 0.05 5.60; Ta 1.71 2.22 5.61; Ti -0.22 -1.60 -6.08; Ta 3.33 4.62 2.70; Ta -1.52 -2.55 5.61; Ta 2.98 -0.38 5.61; Ti 3.35 -3.65 -4.00; Si -3.85 3.18 -3.97; Si 5.84 1.90 -1.79; Ta 1.37 -2.76 5.60; Si 2.18 -0.21 -6.06; Ta -3.10 -5.01 2.68; Si 0.94 -5.05 -3.95; Si -2.57 -0.18 -6.07; Ti 1.95 6.42 0.30; Ti 2.16 2.57 -6.02; Ti 3.32 4.62 -3.92; Si 4.44 5.44 0.46; Ti -2.60 2.56 -6.11; Si 2.11 -2.98 -6.11; Si 3.35 6.04 -1.78; N -1.29 0.78 7.05; Si 0.97 5.99 -3.92; Si -0.20 3.99 -6.04; Si -2.62 -2.96 -6.07; N 1.96 5.57 4.21; N 1.59 0.56 7.06; N -0.02 -1.82 7.04; N -4.50 -4.00 4.16; Ta -4.05 2.67 5.61; Ta 0.45 4.83 5.63; Si -3.79 -5.05 -3.96; Ta -4.40 -2.34 5.61; Si -0.16 -4.34 -6.12; Ta 4.59 2.01 5.63; Ti 5.76 4.64 -1.70; Si -3.78 -6.35 -1.78; Si 5.67 3.26 -3.91; Si 4.50 1.20 -6.04; Ta 4.25 -2.99 5.59; Ta -0.25 -5.17 5.63; Ti 4.53 -1.58 -6.05; N 0.33 3.16 7.08; N -2.90 -1.61 7.06; Ti -5.20 -5.84 0.27; N 6.09 2.74 4.17; N 2.87 -2.04 7.05; Ti -4.97 -1.54 -6.07; Si -5.02 1.18 -6.12; Ta 3.33 4.62 5.63; Ta 6.14 4.43 2.70; Ta -5.98 -4.71 2.71; Ta -3.13 -4.95 5.62; Ti -6.14 -3.61 -3.94; Si -0.16 -0.17 -8.16; Si -6.21 -5.04 -1.87; N -2.55 3.39 7.06; N -4.16 1.00 7.06; N 3.20 2.95 7.08; N 4.82 5.35 4.19; Si 2.10 5.32 -6.09; N 4.48 0.34 7.07; N -1.63 -4.22 7.07; N 1.25 -4.44 7.06; N -3.21 -6.64 4.18; Si 2.18 1.16 -8.12; Ta 0.09 -0.16 8.50; Ti -0.23 2.59 -8.15; Si 4.57 3.97 -6.07; Ti 2.15 -1.58 -8.26; Si -2.59 1.14 -8.24; Ti -2.58 -1.57 -8.18; Ti -2.57 -5.71 -6.09; Si -0.28 -2.97 -8.25; Si -4.94 -4.32 -6.06; Ta -1.18 2.45 8.52; Ta -2.78 0.05 8.51; Ta 4.94 6.99 2.71; Ta 1.70 2.23 8.54; Ta -1.51 -2.55 8.51; Ta 2.98 -0.38 8.51; Ta 1.37 -2.77 8.49; Ta -4.70 -7.32 2.72; Si 5.73 6.00 -3.94; N 1.95 5.56 7.08; N -4.51 -4.01 7.07; Si 4.52 -0.16 -8.13; Si 2.22 3.92 -8.16; Ta 6.21 4.40 5.61; Si 5.60 7.39 -1.87; Ta -6.01 -4.74 5.62; Si -2.57 3.94 -8.28; Ti 6.70 6.76 0.25; Si 2.22 -4.30 -8.26; Si -4.88 -0.18 -8.25; Si -2.59 -4.29 -8.23; Si -6.11 -6.39 -3.95; N 6.10 2.73 7.07; Ti 4.55 2.57 -8.24; N -6.12 -6.39 4.14; Si 4.48 -2.93 -8.19; Ta -4.05 2.67 8.51; Ta 0.44 4.83 8.53; Si -0.29 5.32 -8.26; Ta -4.39 -2.34 8.52; Ta 4.59 2.01 8.52; Ta 4.25 -2.98 8.50; Ta -0.25 -5.17 8.52; Si -5.02 -2.97 -8.15; Ti -4.95 2.56 -8.34; N -1.29 0.77 9.95; N -0.03 -1.83 9.92; N 4.83 5.35 7.06; Ti -0.22 -5.71 -8.33; Ti -6.13 -7.82 -1.86; N 1.58 0.57 9.97; Ti 4.50 6.69 -6.11; N -3.25 -6.62 7.07; Ta 3.32 4.62 8.53; Ta 4.95 7.02 5.61; Si 1.08 1.93 -10.08; Ta -3.13 -4.95 8.52; Ta -4.74 -7.34 5.62; Ti -1.24 0.57 -10.30; N 0.32 3.15 9.99; N -2.88 -1.60 9.97; N 2.89 -2.04 9.91; Si -4.98 -7.13 -6.06; Si 1.02 -1.02 -10.56; Si -1.36 -2.09 -10.36; Si 4.49 5.29 -8.26; N -2.58 3.39 9.96; N -4.17 1.01 9.95; Ti 3.36 0.49 -10.30; N 3.19 2.96 9.98; N 6.45 7.75 4.14; N -1.59 -4.24 9.96; N 4.49 0.34 9.97; N 1.26 -4.43 9.93; Ti 0.87 -3.84 -10.35; Si -1.17 3.32 -10.50; Si -3.81 -1.08 -10.38; Ti -4.94 -5.73 -8.16; Si -3.46 1.81 -10.51; Si 3.31 -2.12 -10.52; Ti 1.10 4.62 -10.28; N -6.13 -6.39 7.06; Ta 6.21 4.40 8.50; Ta 0.06 -0.20 11.42; Ta -6.00 -4.73 8.54; Si 3.39 3.13 -10.50; N 1.94 5.55 9.96; Ti -3.98 -3.76 -10.29; N -4.50 -4.00 10.00; Ta 1.38 -2.73 11.31; Si -1.71 -4.86 -10.54; Ta -1.24 2.42 11.43; Ta 2.98 -0.38 11.39; Ta -2.81 0.12 11.46; Ta -1.48 -2.61 11.46; Ta 1.71 2.23 11.55; N 6.10 2.71 9.92; Ta 4.94 7.01 8.51; Si 5.68 2.01 -10.55; Ta -4.75 -7.34 8.52; Si 6.92 8.06 -6.13; N 4.83 5.35 9.94; N 6.45 7.75 7.06; N -3.25 -6.60 9.94; Ta 0.42 4.82 11.42; Ta -4.14 2.69 11.41; Ta 4.58 2.01 11.39; Ta -4.36 -2.31 11.43; Si 3.39 5.91 -10.48; Ta -0.17 -5.19 11.42; Ta 4.23 -3.01 11.43; Ta 3.34 4.65 11.46; Ta -3.08 -4.93 11.43; Ti 5.85 4.83 -10.34; Si -6.26 -5.07 -10.08; Si -3.91 -6.53 -10.51; N -6.12 -6.39 9.99; Ta 6.19 4.35 11.33; Ta -6.01 -4.73 11.54; Si 5.65 7.48 -10.50; N 6.43 7.75 9.93; Ta 4.94 7.02 11.44; Ti -6.26 -7.72 -10.30; Ta -4.72 -7.32 11.41"}, "notes_on_the_results": {"doubts": ["In r²SCAN, at the interface, the cell without the guest is magnetic, which may be an artefact."]}, "run_times": ["relaxations with the learned potential PET-MAD, which propose the guest's sites, 3 runs (96 to 259 atoms): 66 to 1,962 s each on 16 vCPUs (AMD EPYC, Intel Xeon).", "r²SCAN relaxation, 3 runs (96 atoms): 71 to 94 s each on 8 vCPUs (AMD EPYC).", "r²SCAN single point, with a search for lower electronic states, in the DFT code, 2 runs (96 atoms): 285 to 318 s each on 8 vCPUs (AMD EPYC).", "PBEsol stresses of the perfect crystal, for its lattice, in the DFT code (6 atoms): 76 s on 16 vCPUs (AMD EPYC).", "PBEsol single point, with a search for lower electronic states, in the DFT code, 2 runs (96 atoms): 182 to 282 s each on 8 vCPUs (AMD EPYC).", "RPBE stresses of the perfect crystal, for its lattice, in the DFT code (6 atoms): 59 s on 16 vCPUs (AMD EPYC).", "RPBE single point, with a search for lower electronic states, in the DFT code, 2 runs (96 atoms): 148 to 238 s each on 8 vCPUs (AMD EPYC, Intel Xeon).", "r²SCAN relaxation, 4 runs (259 atoms): 25 to 37 s each on one H200.", "r²SCAN relaxation, 15 runs (259 atoms): 603 to 4,738 s each on 16 vCPUs (AMD EPYC, Intel Xeon, Intel Xeon 6975P-C).", "r²SCAN single point, with a search for lower electronic states, in the DFT code, 2 runs (259 atoms): 188 to 469 s each on one H200.", "r²SCAN single point, with a search for lower electronic states, in the DFT code, in which at least one calculation stopped for want of memory, 8 runs: 246 to 455 s each on 32 vCPUs (AMD EPYC, Intel Xeon).", "r²SCAN single point, with a search for lower electronic states, in the DFT code, 11 runs (259 atoms): 165 to 560 s each on one H100.", "PBEsol single point, with a search for lower electronic states, in the DFT code, 4 runs (259 atoms): 66 to 109 s each on one H100.", "PBEsol single point, with a search for lower electronic states, in the DFT code, 2 runs (259 atoms): 68 to 94 s each on one H200.", "RPBE single point, with a search for lower electronic states, in the DFT code, 4 runs (259 atoms): 88 to 151 s each on one H100.", "RPBE single point, with a search for lower electronic states, in the DFT code, 2 runs (259 atoms): 87 to 153 s each on one H200.", "r²SCAN relaxation, 16 runs (259 atoms): 35 to 57 s each on one H100."]}